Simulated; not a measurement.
{"material": "amorphous Al₉₂Hf₈ oxynitride with 50% N", "nominal_atomic_percent": {"Al": 41.22, "Hf": 3.58, "N": 27.6, "O": 27.6}, "how_its_cells_were_made": "The learned potential PET-MAD-S 1.6 cooled 6 melts of about 100 atoms (starting temperature 3400 to 3900 K) at 75 to 86 K/ps, with its pressure corrected to DFT's, to 45% of their starting temperature, and then to 300 K in a few ps. VASP, in r²SCAN+rVV10 without spin, then relaxed each glass's atoms and volume at 0 K. Springs kept the hot anions from pairing. So fast a quench leaves more disorder than a real glass has, and the composition may really crystallise or unmix.", "cell": "Number 3 of 6. One cell's values scatter about the glass's.", "atoms_in_the_cell": {"Al": 39, "Hf": 4, "N": 27, "O": 26}, "structure": {"method": "A learned potential's quench, last relaxed in r²SCAN+rVV10 by our DFT code.", "cubic_cell_side_angstrom": 10.238, "positions_angstrom": {"Al": [[10.13, 7.67, 4.03], [4.65, 5.02, 6.25], [8.09, 2.5, 5.98], [7.6, 9.47, 9.16], [6.58, 3.92, 1.03], [8.71, 3.39, 9.36], [10.04, 10.13, 4.62], [6.74, 8.53, 3.29], [5.29, 5.17, 3.51], [4.7, 9.66, 7.8], [9.41, 5.61, 0.31], [10.05, 6.1, 7.72], [4.76, 10.1, 2.41], [5.98, 7.49, 0.95], [1.28, 3.55, 9.55], [4.64, 2.25, 5.46], [10.02, 1.75, 7.66], [6.34, 0.43, 4.69], [2.09, 4.47, 6.93], [5.12, 7.73, 5.63], [0.22, 8.99, 7.38], [4.12, 2.63, 2.85], [7.14, 0.87, 1.36], [2.12, 0.35, 9.08], [1.95, 6.73, 5.47], [8.91, 8.62, 1.56], [9.9, 4.88, 4.88], [8.2, 5.81, 2.69], [6.54, 1.78, 7.81], [3.24, 10.19, 5.0], [3.76, 3.11, 8.25], [4.5, 1.99, 0.08], [0.83, 2.18, 5.25], [0.79, 3.33, 2.32], [1.04, 8.0, 10.11], [9.97, 0.86, 0.46], [7.56, 5.75, 5.6], [8.2, 8.34, 6.31], [1.66, 0.73, 2.73]], "Hf": [[6.73, 6.15, 8.67], [3.21, 7.07, 8.47], [3.37, 5.13, 0.66], [2.98, 7.69, 2.49]], "N": [[0.72, 5.53, 6.21], [8.4, 10.08, 0.45], [6.67, 8.81, 5.22], [8.22, 2.45, 7.85], [1.07, 7.58, 8.26], [7.62, 4.94, 10.05], [9.44, 1.37, 5.59], [3.65, 3.43, 6.46], [9.9, 9.19, 2.98], [1.58, 0.62, 4.58], [1.55, 6.97, 3.76], [8.86, 6.3, 4.29], [9.96, 8.59, 5.67], [2.88, 1.95, 9.43], [4.75, 3.43, 1.24], [3.25, 6.18, 6.58], [10.09, 4.82, 9.06], [6.85, 0.13, 2.98], [5.75, 6.03, 5.07], [5.08, 8.28, 2.36], [4.49, 1.0, 3.97], [2.5, 7.09, 0.53], [2.78, 4.67, 8.83], [10.22, 2.21, 9.52], [6.38, 1.81, 5.92], [7.56, 7.42, 2.03], [8.17, 6.62, 7.16]], "O": [[5.35, 2.56, 8.83], [4.04, 0.47, 6.53], [7.55, 2.48, 0.76], [0.56, 3.57, 4.09], [9.75, 7.38, 0.48], [2.43, 2.38, 2.64], [1.02, 2.91, 6.88], [6.24, 0.11, 8.37], [4.76, 3.62, 4.14], [5.0, 7.94, 7.43], [8.32, 4.14, 5.44], [1.62, 4.15, 1.0], [5.0, 6.33, 10.06], [1.0, 9.81, 0.06], [3.95, 5.8, 2.55], [0.95, 0.31, 7.72], [9.51, 4.82, 1.91], [6.74, 4.8, 2.58], [8.7, 9.26, 7.83], [0.22, 1.61, 2.0], [3.32, 9.26, 8.82], [5.32, 0.67, 0.9], [5.78, 4.91, 7.55], [2.9, 9.8, 2.23], [6.78, 8.01, 9.66], [3.64, 8.46, 4.9]]}}, "density": {"method": "The volume that VASP's r²SCAN+rVV10 gave after the learned potential's quench.", "known_error": "It was 4% from the measured density (root mean square) in 45 oxide glasses and dense films.", "g_per_cm3": 3.96}, "thermal_conductivity": {"method": "Calculated by the harmonic theory of Allen and Feldman, in r²SCAN+rVV10 without spin, by our plane-wave PAW DFT code. That relaxed the cell's atoms again at its volume, to 0.003 eV/Å, and found its force constants by perturbation theory, at 500 eV and Γ. They were interpolated to 4×4×4 wavevectors, with the long-ranged forces of the Born charges. A mode's diffusivity sums its couplings to the others by the heat flux, and we gave that sum's delta function a Gaussian's standard deviation of 1.6 meV, which is four spacings of the lower half of the modes. The modes have Bose–Einstein statistics, and the structure is frozen at every temperature. Anharmonicity, the long free paths of sound waves, any electrons' heat and a film's interfaces are left out.", "known_error": "It usually reads low, and it failed its check on films. For about 55 bulk oxide glasses at room temperature, it gave a median 0.8 of the measured value, and 0.65 to 1.1 for eight in ten. About a quarter of those were measured as diffusivities, which we multiplied by our own heat capacities. For 19 oxide and nitride films the median was 0.8 too, but that range was 0.5 to 1.6, and it predicted the changes between one laboratory's films no better than assuming none. In–Zn and In–Ga–Zn oxides read 0.45 to 0.75, and no oxide of Hf or Zr could be checked. Other temperatures are nearly unchecked, and the cold values can be much lower still, as Si₃N₄'s was at 100 K.", "at_300_k_w_per_m_k": 1.27, "along_x_y_and_z_at_300_k_w_per_m_k": [1.21, 1.31, 1.29], "by_temperature_w_per_m_k": {"100 K": 0.462, "150 K": 0.75, "200 K": 0.976, "250 K": 1.15, "300 K": 1.27, "400 K": 1.43, "500 K": 1.53, "600 K": 1.59}}, "dielectric_response": {"method": "Perturbation theory in r²SCAN+rVV10 by our DFT code, on a shifted 2×2×2 mesh, with the ions' part from the harmonic modes at Γ. One soft mode can dominate that part in a cell.", "known_error": "These weren't themselves checked against measurements. In 356 oxide cells both constants were a median 2% above those of a method in VASP, whose static constant erred by about 25% against measured oxides. That one was 1.6 to 1.8 times too high for five of nine films with much La or Zr, and only 0.4 to 0.6 of the four highest measured constants, those of Nb₂O₅, SrTa₂O₆, LaLuO₃ and a bismuth borate.", "electronic_dielectric_constant": 3.87, "static_dielectric_constant": 11.8, "mean_born_charges_e": {"Al": 2.7, "Hf": 4.43, "N": -2.49, "O": -2.14}}, "run_times": ["r²SCAN+rVV10 relaxation, perturbation theory with a field and Allen–Feldman sums in our DFT code (96 atoms): 301 s on 16 vCPUs (AMD EPYC)."]}